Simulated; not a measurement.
{"formula": "BaAgS5", "space_group": "C2/c", "property": "Bader charges", "method": {"name": "r²SCAN+rVV10, with Bader's analysis of the density", "program": "our DFT code", "known_error": "In our tests on over 100 crystals, our DFT code's and VASP's mean charges of an element differed by 0.01 e in the median, and by about 0.3 e at most, in perchlorates, where our DFT code's match a calculation with all the electrons."}, "notes": ["Sites are numbered by element in the order of the structure's list, and are given only where an element's atoms differ by 0.05 e or more.", "A Bader charge is not an oxidation state: in a salt it's usually smaller, and in an alloy it also counts how the atoms share the space.", "Our own script averages the atoms' charges, and gives any maximum of the density on a bond between two like atoms of a non-metal or metalloid to those atoms.", "Electrons between the atoms, as in an electride, count as an atom's unless the density has a maximum there.", "The remaining notes are on the crystal's structure and ground state.", "r²SCAN+rVV10 puts Cu's and Ag's filled d levels too high, so such a compound's gap is typically 0.6 to 1.1 eV too narrow, and can close."], "values": {"mean_charges_e": {"Ag": 0.42, "Ba": 1.52, "S": -0.39}, "charges_of_unlike_sites_e": {"S1": -0.08, "S2": -0.45, "S3": -0.49}, "mean_basin_volumes_Å3": {"Ag": 19.9, "Ba": 26.4, "S": 24.6}}, "structure": {"cell": {"a": 8.508, "b": 7.474, "c": 11.29, "beta": 109.5}, "sites": [["Ag", "4c", 0.25, 0.25, 0], ["Ba", "4e", 0, 0.15, 0.25], ["S", "4e", 0, 0.674, 0.25], ["S", "8f", 0.1104, 0.4793, 0.6524], ["S", "8f", 0.1282, 0.022, 0.5378]], "relaxed_in": "r²SCAN+rVV10", "starting_structure": "a calculated one from the Alexandria database"}, "ground_state": {"method": "r²SCAN+rVV10", "program": "our DFT code", "energy_above_hull_meV_per_atom": 113, "magnetic_order": "none"}, "run_times": {"this_property": ["Our DFT code, r²SCAN+rVV10 single point with Bader charges (14 atoms, 300 k-points): 15 s on 16 vCPUs (AMD EPYC)."]}}